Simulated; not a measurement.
{"formula": "V2Ni9Al", "space_group": "P4/mmm", "property": "orbital make-up of the electronic states", "method": {"name": "r²SCAN, with Löwdin's projections of the states", "program": "our DFT code", "known_error": "In our tests on 61 crystals, our DFT code and VASP agreed within 0.05 eV on a centre and 1 point on a share nine times in ten, but another choice of orbitals often changes a share by 10 to 60% of itself, and typically moves a centre by 0.1 eV, or by 0.3 for an early metal's d and 0.7 for a metal's p."}, "notes": ["Our DFT code projects the states on free atoms' orbitals, made orthogonal by Löwdin's method, and our own script averages over energy, so counts and shares are approximate.", "A shell's centre is the mean energy of the middle 80% of its filled states, over all its element's atoms, and its marks are the means around their 10% and 90% points. Its count includes its share of the bonds, so a formally empty shell has one too.", "Energies are from the Fermi level, and states are counted down to −12 eV, or −17 for V 3d and Al 3p. A shell may have gaps between its marks, so its centre is a mean and needn't be a level. Weight in a distant band can pull a mark far out, and the centre too.", "Densities of states are of both spins, and are converged to about 5%, except beside narrow peaks and in dips. Those at the Fermi level are averaged over about 0.1 eV, so beside a steep edge they take in its tail.", "The rest of the states lies in shells that aren't named, such as most elements' outer s, or in no orbital, as between the atoms. Most metals' empty p shells aren't projected on, so their neighbours' counts and shares take in part of that weight.", "The remaining notes are on the crystal's structure and ground state.", "r²SCAN can give a metal moments that are too large, or that the real one lacks, and can choose the wrong order."], "caution": "The crystal's structure or ground state is in some doubt; see the notes after the results.", "structure": {"cell": {"a": 3.518, "c": 10.571}, "sites": [["V", "2g", 0, 0, 0.3301], ["Ni", "1c", 0.5, 0.5, 0], ["Ni", "2e", 0, 0.5, 0.5], ["Ni", "2h", 0.5, 0.5, 0.3348], ["Ni", "4i", 0, 0.5, 0.17], ["Al", "1a", 0, 0, 0]], "relaxed_in": "r²SCAN", "starting_structure": "a calculated one from the Alexandria database"}, "values": {"filled_shells": {"V 3d": {"electrons_per_atom": 3.9, "centre_eV": -3.03, "lower_mark_eV": -5.0, "upper_mark_eV": -0.8}, "Ni 3d": {"electrons_per_atom": 8.8, "centre_eV": -2.49, "lower_mark_eV": -4.3, "upper_mark_eV": -1.0}, "Al 3p": {"electrons_per_atom": 2.5, "centre_eV": -4.55, "lower_mark_eV": -7.5, "upper_mark_eV": -1.7}}, "states_at_the_fermi_level_per_eV_per_atom": 0.7, "mean_states_per_eV_per_atom_in_ranges_from_the_fermi_level": {"−1.5 to 0 eV": 1.09, "−0.3 to 0 eV": 0.33, "0 to 0.3 eV": 1.03, "0 to 1.5 eV": 1.02}, "shares_at_the_fermi_level_percent": {"Ni 3d": 46, "V 3d": 44, "Al 3p": 4, "the rest": 6}, "states_at_the_fermi_level_per_eV_per_atom_of_its_element": {"V 3d": 1.88, "Ni 3d": 0.43, "Al 3p": 0.33}}, "ground_state": {"method": "r²SCAN", "program": "our DFT code", "energy_above_hull_meV_per_atom": 24, "magnetic_order": "antiferromagnetic", "kind_of_order_is_decided_in_this_method": false}, "notes_on_the_results": {"notes": ["Within 1.5 eV of the Fermi level the density of states, per eV and atom and averaged over about 0.1 eV, is highest (2.27) at the lower end of that range. Within 1.5 eV of the Fermi level it is lowest (0.24) at −0.25 eV.", "The remaining notes are on the crystal's structure and ground state.", "The magnetic order is undecided, since the lowest states are too close to rank with confidence."]}, "run_times": {"this_property": ["Our DFT code, r²SCAN single point with density of states (24 atoms, 8×8×8 k-mesh, 14×14×14 k-mesh for the density of states, spin-polarised): 2.6 min on 16 vCPUs (AMD EPYC)."]}}